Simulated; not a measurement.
{"step": "Hf(CH3O)(MeCp)2(NH2)* → Hf(MeCp)2(NH2)* + CH3O*", "abbreviations": {"MeCp": "methylcyclopentadienyl, C6H7"}, "face": "HfN(100)", "about": "Part of a network of reactions for the thermal atomic layer deposition of HfN on itself. The slab was cut from the crystal at rev-vdW-DF2's lattice (a = 4.529 Å), and is 6.9 Å thick, with its lowest 50% of atoms held and Hf and N outermost. In rev-vdW-DF2 it had the lowest surface energy of 6 endings with the film's own formula, of 6 low-index faces that aren't polar, each in its smallest cell. In rev-vdW-DF2's tests of this slab with Cl, CO and an adatom, a finer k-mesh than the energies' moved an energy of adsorption by up to 0.02 eV (1.1%), a wider cell (where the site was the same) by 0.01 eV (0.6%), and more held layers by 0.07 eV (3.0%), where the percentages are of those energies' mean size. Its low work function can bring the program's warning of density in the vacuum, but 7.5 Å more vacuum moved the energies of NH₃, NH₂ and Br by at most 0.001 eV (0.1% of their binding). Vibrations are taken on a rigid slab, so by the reduced mass the stretch of a bond to one of its N, other than H's, can be a quarter or more too low.", "method": "Plane-wave PAW DFT in our DFT code. rev-vdW-DF2 made the structures and vibrations, from starts that learned potentials proposed, and r²SCAN+rVV10, optB88-vdW and RPBE are single points on those structures. optB88-vdW is close kin to rev-vdW-DF2, so their agreement shows little, and RPBE has no dispersion, so it binds large fragments too weakly. A star marks what is adsorbed. Each fragment is alone in its cell on a clean face, where a film that grows is crowded and rough. Energies are electronic, with no zero-point energy unless they say so. The slab is Hf60N60, with its lowest 60 atoms held, in a cell of 1.54 nm² by 27.5 Å, with a dipole correction. Its k-mesh is 2×2 shifted for structures and 3×3 shifted for energies, which are extrapolated from a Gaussian smearing of 0.2 eV. Each energy had a search for lower electronic states. rev-vdW-DF2's also tested for a magnet, and the other methods have spin only where it found one. Wavenumbers are with the slab held still, so by the reduced mass the stretch of a bond to one of its atoms is too low, by up to about half where that atom is much the lighter. Reactants and products are each at their lowest found, and apart, from runs that aren't among those timed here. Atoms count as bonded within 1.22 times the sum of their covalent radii plus 0.1 Å, and hollows of different stacking aren't told apart.", "search": "The learned potential PET-MAD began 18 scans and 40 guesses with the bonds half made, and refined the lowest, which it also tried at 24 other places. Another learned potential climbed from 32 copies of the lowest tops. DFT tried 2 of the lowest paths, and a lower one may exist. Moves between sites and conformers are taken to be faster than the step. One calculator jumped between all these structures, which is the likely cause of any warning on its trajectory's energy.", "known_errors": ["Against 15 barriers of small molecules on Ru, Rh, Ir and NiAl, derived from measurements (three are those of functionals that match molecular beams, one of them RPBE), the mean absolute error was 0.41 eV (46% of the mean size) in rev-vdW-DF2, 0.50 (55%) in r²SCAN+rVV10, 0.35 (39%) in optB88-vdW and 0.16 (18%) in RPBE. On average rev-vdW-DF2 put the 7 from the gas 0.56 eV (77%) too low, the 5 splittings on the surface 0.29 eV (31%) too low and the 3 recombinations 0.28 eV (22%) too high. In rev-vdW-DF2, 29 differences between them of over 0.2 eV (0.87 on average) were 58% off, and 86% had the right sign. So rev-vdW-DF2 missed our pass mark (0.2 eV and 25%, with differences under 50% off and 85% right in sign). RPBE met it. Trends between faces are barely tested. No measured case had a halogen, a precursor or a large ligand, or was on Mo or a silicide.", "In all 26 whole reactions that were checked against tabulated enthalpies (of metal halides, carbonyls and RuO₄), all four methods put the way from the gaseous precursor to the film too far uphill, by a mean 1.6 to 1.9 eV a molecule (47% to 57% of the mean size). Their spread doesn't show this error, and how it's shared among the steps is unknown.", "A random 162 steps were searched again on PET-MAD alone, about three times as hard and from another seed. In rev-vdW-DF2 its top was over 0.1 eV lower (about 14% of a typical barrier) in 24, and that much higher in 11. Only 10 of the lower ones were converged saddles that lead to the products, and those were at most 0.5 eV lower.", "As a test of the program alone, VASP made r²SCAN+rVV10 single points on the same structures for 1099 steps of smaller fragments without spin. Its barriers differed from our DFT code's by a mean 0.004 eV (0.6% of their mean size), and by at most 0.03."], "outcome": "The top is a saddle that was converged on DFT's forces, with a negative curvature along its mode. DFT relaxations from its two sides gave the structures before and after it. Those could stop at 0.05 eV/Å, so either may be a shelf and no true minimum.", "top_above_the_reactants_eV": {"r²SCAN+rVV10": 1.26, "optB88-vdW": 1.23, "RPBE": 1.17}, "reaction_energy_eV": {"rev-vdW-DF2": 0.4, "r²SCAN+rVV10": 0.34, "optB88-vdW": 0.43, "RPBE": 0.1, "range": "0.33 eV, 104% of their mean size (0.09 eV without RPBE)", "signs": "agree"}, "rates": {"about": "By transition-state theory, at kT/h over the highest in free energy of the top and the two sides, with no tunnelling, diffusion or count of equivalent paths. Where two fragments meet, a constant is per site, and is to be multiplied by both coverages. The adsorbate's atoms vibrate harmonically on a rigid slab, with imaginary modes and those under 50 cm⁻¹ raised to that, which understates the entropy of what is loosely bound.", "°C": [200, 300, 400], "forward": {"rev-vdW-DF2_zero_point_change_to_the_top_eV": 0.02, "rev-vdW-DF2_prefactor_over_the_top_at_300_°C_per_s": "3.4e+12", "log10_rate_constant_per_s": {"rev-vdW-DF2": [-0.3, 1.9, 3.5], "r²SCAN+rVV10": [-1.1, 1.3, 2.9], "optB88-vdW": [-0.8, 1.6, 3.2], "RPBE": [-0.2, 2.1, 3.6], "range": [0.9, 0.8, 0.7], "range_without_RPBE": [0.8, 0.6, 0.6]}}, "backward": {"rev-vdW-DF2_zero_point_change_to_the_top_eV": 0.01, "rev-vdW-DF2_prefactor_over_the_top_at_300_°C_per_s": "2.1e+11", "log10_rate_constant_per_s": {"rev-vdW-DF2": [2.8, 4.3, 5.3], "r²SCAN+rVV10": [1.5, 3.2, 4.4], "optB88-vdW": [2.7, 4.2, 5.2], "RPBE": [-0.2, 1.8, 3.2], "range": [3.0, 2.5, 2.1], "range_without_RPBE": [1.3, 1.1, 0.9]}}}, "in_rev-vdW-DF2": {"apart": {"Hf(CH3O)(MeCp)2(NH2)*": "Hf to 4 Hf and 1 N; C to 1 Hf (×2); O to 1 Hf; N to 1 Hf", "Hf(MeCp)2(NH2)*": "Hf to 4 Hf and 1 N; C to 1 Hf (×2); H to 1 Hf (×2); N to 1 Hf", "CH3O*": "O to 1 Hf"}, "along_the_path": {"before": {"eV_against_the_top_on_the_structures_mesh": -1.15, "parting_Hf1–O32_Å": 2.17, "bonded": "Hf to 4 Hf and 1 N; C to 1 Hf (×2); H to 1 Hf; O to 1 Hf; N to 1 Hf"}, "top": {"eV_against_the_top_on_the_structures_mesh": 0.0, "parting_Hf1–O32_Å": 3.48, "bonded": "Hf to 4 Hf and 1 N; C to 1 Hf (×2); H to 1 Hf (×2); O to 1 Hf; N to 1 Hf"}, "after": {"eV_against_the_top_on_the_structures_mesh": -0.78, "parting_Hf1–O32_Å": 5.06, "bonded": "Hf to 4 Hf and 1 N; C to 1 Hf (×2); H to 1 Hf (×2); O to 1 Hf; N to 1 Hf"}}, "at_the_top": {"bonds_to_the_slab_Å": {"Hf1–N(s)": [2.32], "Hf1–Hf(s)": [3.28, 3.43, 3.43, 3.49], "C9–Hf(s)": [2.65], "H10–Hf(s)": [2.2], "C26–Hf(s)": [2.68], "H27–Hf(s)": [2.28], "O32–Hf(s)": [2.13], "N33–Hf(s)": [2.23]}, "own_bonds_Å": {"Hf1–C6": 2.7, "C2–C6": 1.5, "Hf1–C7": 2.6, "C6–C7": 1.41, "Hf1–C9": 2.53, "C7–C9": 1.43, "Hf1–C11": 2.57, "C9–C11": 1.42, "Hf1–C13": 2.61, "C6–C13": 1.43, "C11–C13": 1.41, "Hf1–C19": 2.67, "C15–C19": 1.49, "Hf1–C20": 2.57, "C19–C20": 1.41, "Hf1–C22": 2.47, "C20–C22": 1.43, "Hf1–C24": 2.5, "C22–C24": 1.42, "Hf1–C26": 2.59, "C19–C26": 1.43, "C24–C26": 1.44, "C28–O32": 1.39, "Hf1–N33": 2.22}, "bader_charge_e": -0.79, "bader_charges_e": {"Hf1": 1.91, "C2": 0.04, "C6": -0.08, "C7": -0.15, "C9": -0.33, "C11": -0.14, "C13": -0.15, "C15": 0.02, "C19": -0.07, "C20": -0.15, "C22": -0.17, "C24": -0.2, "C26": -0.32, "C28": 0.55, "O32": -1.2, "N33": -1.29}, "work_function_eV": {"clean": 2.87, "with_it": 2.36}, "d_band_centre_of_the_bonded_atoms_when_clean_eV": 1.44, "largest_move_of_a_slab_atom_Å": 0.31, "wavenumbers_cm-1": "102i 44 57 64 73 86 98 111 121 127 134 145 150 181 182 199 202 212 228 244 250 267 273 321 326 331 341 350 422 445 487 574 584 586 596 631 636 698 722 743 762 781 795 818 828 840 849 869 907 943 958 963 966 1000 1012 1013 1023 1025 1043 1057 1070 1072 1113 1142 1209 1215 1222 1237 1343 1352 1354 1356 1365 1372 1382 1398 1398 1425 1430 1436 1438 1443 1453 1483 1485 1495 2742 2851 2880 2885 2907 2922 2939 2959 2988 2998 3021 3105 3119 3127 3132 3141 3181 3371 3446", "structure_Å": "Hf1 0.00 0.00 2.50; C2 1.76 0.47 5.90; H3 2.07 1.28 6.58; H4 2.63 -0.19 5.76; H5 0.97 -0.10 6.41; C6 1.32 1.07 4.60; C7 2.11 1.20 3.44; H8 3.07 0.73 3.26; C9 1.44 2.08 2.54; H10 1.98 2.70 1.80; C11 0.22 2.48 3.15; H12 -0.51 3.16 2.71; C13 0.11 1.81 4.39; H14 -0.72 1.89 5.09; C15 -3.19 -1.58 3.79; H16 -3.48 -0.71 4.41; H17 -3.70 -1.49 2.82; H18 -3.60 -2.48 4.28; C19 -1.71 -1.70 3.65; C20 -0.74 -1.31 4.59; H21 -0.95 -0.77 5.51; C22 0.54 -1.77 4.14; H23 1.48 -1.67 4.67; C24 0.37 -2.44 2.91; H25 1.10 -3.02 2.37; C26 -1.03 -2.37 2.59; H27 -1.57 -3.07 1.92; C28 3.78 -2.10 2.86; H29 4.47 -2.81 2.35; H30 4.38 -1.58 3.65; H31 3.02 -2.72 3.38; O32 3.23 -1.17 1.98; N33 -2.01 0.90 2.22; H34 -2.19 1.77 2.73; H35 -2.80 0.29 2.42; Hf(s) -1.85 1.03 0.00; Hf(s) 1.28 1.83 -0.09; Hf(s) -1.06 -2.09 -0.08; Hf(s) 2.14 -1.30 0.16; N(s) 0.13 -0.14 0.19"}}, "notes": ["Whatever has over nine atoms other than H is in a wider cell than the rest. Each energy is taken against its own cell's clean slab."], "run_times": ["a search for a fragment's poses with the learned potential PET-MAD (155 atoms): 2,022 s on 16 vCPUs (AMD EPYC).", "a search for a step's saddles with the learned potential PET-MAD (155 atoms): 3,438 s on 16 vCPUs (AMD EPYC).", "rev-vdW-DF2 search for a saddle and its ends in our DFT code, with the learned potential PET-MAD choosing the steps, 2 runs (155 atoms): 2,516 to 3,337 s each on 16 vCPUs (AMD EPYC).", "rev-vdW-DF2 relaxation of a slab in our DFT code (120 atoms): 125 s on 16 vCPUs (AMD EPYC).", "a run of our DFT code that needed more memory, 2 runs (120 to 155 atoms): 345 to 492 s each on 16 vCPUs (AMD EPYC, Intel Xeon).", "rev-vdW-DF2 single point on a slab in our DFT code, with a search for lower electronic states, 2 runs (120 to 155 atoms): 948 to 1,102 s each on 32 vCPUs (AMD EPYC, Intel Xeon).", "r²SCAN+rVV10 single point on a slab in our DFT code, with a search for lower electronic states, 2 runs (120 to 155 atoms): 994 to 2,139 s each on 16 vCPUs (Intel Xeon).", "optB88-vdW single point on a slab in our DFT code, with a search for lower electronic states, 2 runs (120 to 155 atoms): 286 to 323 s each on 16 vCPUs (AMD EPYC, Intel Xeon).", "RPBE single point on a slab in our DFT code, with a search for lower electronic states, 2 runs (120 to 155 atoms): 226 to 240 s each on 16 vCPUs (AMD EPYC, Intel Xeon).", "rev-vdW-DF2 single point on a slab in our DFT code, with a search for lower electronic states (120 atoms): 122 s on 16 vCPUs (AMD EPYC).", "searches for saddles and their ends with a learned potential, and not DFT (155 atoms): 35 s on one shared H100.", "rev-vdW-DF2 force constants of an adsorbate by finite differences in our DFT code, 6 runs (155 atoms): 1,597 to 4,614 s each on 16 vCPUs (AMD EPYC, Intel Xeon)."]}